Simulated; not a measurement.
{"formula": "Ba2AuIn3", "space_group": "Cm", "property": "electric field gradients and quadrupole couplings", "method": {"name": "r²SCAN", "program": "dft", "known_error": "These runs use the DFT code's usual PAW data, as the ground state did."}, "notes": ["The gradients are for atoms at rest. Vzz is the tensor's principal value of largest size. A coupling is the size of eQVzz/h, for the isotope's tabulated quadrupole moment Q (Stone, IAEA, INDC(NDS)-0833, 2021). A site's number counts its element's sites in the structure's order.", "Spin–orbit coupling is left out, which can move the gradients at and beside Au and In. In our tests it moved some heavy elements' by next to nothing, and Bi's in Bi₂Se₃ by over half.", "The gradients are those of the magnetic state, whose order, uneven filling of the orbitals or slight distortion can give a site a gradient or an asymmetry that the structure's symmetry forbids. Where it makes a site's atoms differ, the largest is given. An NQR line leaves out the hyperfine field of that order, which would split it."], "caution": "Some of these results are doubtful; see the notes after them.", "values": {"sites": {"Ba1": {"Vzz_1e21_V_per_m2": 4.39, "asymmetry": 0.33, "isotope": "137Ba", "quadrupole_coupling_size_MHz": 25.0, "highest_NQR_line_MHz": 12.7}, "Ba2": {"Vzz_1e21_V_per_m2": 3.8, "asymmetry": 0.34, "isotope": "137Ba", "quadrupole_coupling_size_MHz": 21.7, "highest_NQR_line_MHz": 11.1}, "Au": {"Vzz_1e21_V_per_m2": 19.9, "asymmetry": 0.07, "Vzz_axis": "at 84° to its shortest bond (to In)", "isotope": "197Au", "quadrupole_coupling_size_MHz": 263, "highest_NQR_line_MHz": 131}, "In1": {"Vzz_1e21_V_per_m2": 10.8, "asymmetry": 0.12, "isotope": "115In", "quadrupole_coupling_size_MHz": 202, "highest_NQR_line_MHz": 33.7}, "In2": {"Vzz_1e21_V_per_m2": 1.25, "asymmetry": 0.88, "isotope": "115In", "quadrupole_coupling_size_MHz": 23.3, "highest_NQR_line_MHz": 3.63}, "In3": {"Vzz_1e21_V_per_m2": -6.04, "asymmetry": 0.97, "isotope": "115In", "quadrupole_coupling_size_MHz": 113, "highest_NQR_line_MHz": 17.3}}}, "structure": {"cell": {"a": 11.936, "b": 5.065, "c": 8.398, "beta": 132.63}, "sites": [["Ba", "2a", 0, 0, 0], ["Ba", "2a", 0.0992, 0, 0.6064], ["Au", "2a", 0.3846, 0, 0.5894], ["In", "2a", 0.388, 0, 0.2086], ["In", "2a", 0.7057, 0, 0.0204], ["In", "2a", 0.7246, 0, 0.4076]], "relaxed_in": "r²SCAN", "starting_structure": "a calculated one from the Materials Project"}, "ground_state": {"method": "r²SCAN", "program": "dft", "energy_above_hull_meV_per_atom": 40, "magnetic_order": "ferromagnetic", "kind_of_order_is_decided_in_this_method": false}, "notes_on_the_results": {"notes": ["By Löwdin's projections in the DFT code, Au's d orbitals hold 9.67 electrons, and dxy + dx²−y² − (dxz + dyz)/2 − dz² is −0.01, with z along the axis of Vzz. These counts move charge from anions to cations, so they compare only between sites with like neighbours, and to about 0.03 electron. A positive imbalance makes Vzz more positive, but uneven p orbitals, which aren't counted, often outweigh it.", "The gradient at Au is less sure than the known error says. Those of linear gold(I) were 11 to 38% too small, and those of square-planar gold(III) up to 1.9 mm/s off, most of all where the measured one is near zero.", "At Ba1, Ba2, In1, In2 and In3, a coarser mesh of k-points may change the gradient by up to a quarter, or by 0.04 × 10²¹ V/m² where it is small.", "Where the asymmetry is near 1, Vzz's sign and axis say little.", "The remaining notes are on the crystal's structure and ground state.", "The magnetic order is undecided, since no order with opposed spins was tried. DFT often gives a metal weak moments that the real one lacks, so this one's may not be real."]}, "run_times": {"this_property": ["r²SCAN single point with electric field gradients (6 atoms, 2,304 k-points, spin-polarised): 6.7 min on 16 vCPUs (Intel Xeon).", "r²SCAN single point with electric field gradients on a coarser k-mesh as a check (6 atoms, 1,080 k-points, spin-polarised): 95 s on 16 vCPUs (Intel Xeon).", "r²SCAN single point (6 atoms, 500 k-points, spin-polarised): 80 s on 16 vCPUs (AMD EPYC).", "Together these used 2.6 vCPU-hours."]}}